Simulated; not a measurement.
{"material": "amorphous Sn₄₁Al₂₆In₁₈Zn₁₅ oxide", "nominal_atomic_percent": {"Al": 9.89, "In": 6.84, "O": 61.98, "Sn": 15.59, "Zn": 5.7}, "how_its_cells_were_made": "The learned potential PET-MAD-S 1.6 cooled 6 melts of about 100 atoms (starting temperature 3400 to 3900 K) at 75 to 87 K/ps, with its pressure corrected to DFT's, to 45% of their starting temperature, and then to 300 K in a few ps. VASP, in r²SCAN+rVV10 without spin, then relaxed each glass's atoms and volume at 0 K. Springs kept the hot anions from pairing. So fast a quench leaves more disorder than a real glass has, and the composition may really crystallise or unmix.", "cells": 6, "density": {"method": "The volume that VASP's r²SCAN+rVV10 gave after the learned potential's quench.", "known_error": "It was 4% from the measured density (root mean square) in 45 oxide glasses and dense films.", "g_per_cm3": 5.78}, "thermal_conductivity": {"method": "Calculated by the harmonic theory of Allen and Feldman, in r²SCAN+rVV10 without spin, by our plane-wave PAW DFT code. That relaxed each cell's atoms again at its volume, to 0.003 eV/Å, and found its force constants by perturbation theory, at 500 eV and Γ. They were interpolated to 4×4×4 wavevectors, with the long-ranged forces of the Born charges. A mode's diffusivity sums its couplings to the others by the heat flux, and we gave that sum's delta function a Gaussian's standard deviation of 1.2 meV, which is four spacings of the lower half of the modes. The modes have Bose–Einstein statistics, and the structure is frozen at every temperature. Anharmonicity, the long free paths of sound waves, any electrons' heat and a film's interfaces are left out.", "known_error": "It usually reads low, and it failed its check on films. For about 55 bulk oxide glasses at room temperature, it gave a median 0.8 of the measured value, and 0.65 to 1.1 for eight in ten. About a quarter of those were measured as diffusivities, which we multiplied by our own heat capacities. For 19 oxide and nitride films the median was 0.8 too, but that range was 0.5 to 1.6, and it predicted the changes between one laboratory's films no better than assuming none. In–Zn and In–Ga–Zn oxides read 0.45 to 0.75, and no oxide of Hf or Zr could be checked. Other temperatures are nearly unchecked, and the cold values can be much lower still, as Si₃N₄'s was at 100 K.", "numerical_tests": "In tests on three to fourteen oxide cells each, other k-points, a higher cutoff or HSE06 moved the value at 300 K by under 2%. Twice the atoms moved Al₂O₃'s by 2%, and SiO₂'s by −1 ± 8%. VASP's force constants, with our own sum, agreed within 3% in two cells.", "at_300_k_w_per_m_k": 0.789, "its_standard_error_over_the_cells": 0.01, "by_cell_at_300_k_w_per_m_k": {"1": 0.81, "2": 0.756, "3": 0.827, "4": 0.804, "5": 0.787, "6": 0.747}, "thermal_diffusivity_at_300_k_mm2_per_s": 0.316, "by_temperature_w_per_m_k": {"100 K": 0.406, "150 K": 0.553, "200 K": 0.659, "250 K": 0.735, "300 K": 0.789, "400 K": 0.856, "500 K": 0.893, "600 K": 0.916}, "notes_on_the_results": {"cautions": ["Cell 1: It had an imaginary mode of 20.4 cm⁻¹ at Γ, and was pushed along that and relaxed again."]}}, "minimum_thermal_conductivity": {"method": "Cahill and Pohl's formula, for comparison, with the speeds of sound from Voigt's averages of VASP's r²SCAN+rVV10 elastic constants. For those a learned potential proposed how the ions follow a strain.", "known_error": "For about 75 oxides and nitrides, the value at 300 K was a median 1.0 times the measured one, and 0.7 to 1.6 for eight in ten. Such cells' Young's moduli average about a fifth under the measured ones, so the speeds are probably a tenth low.", "longitudinal_and_transverse_speeds_km_per_s": [5.51, 2.87], "at_300_k_w_per_m_k": 1.0, "at_high_temperature_w_per_m_k": 1.2}, "thermodynamics": {"method": "Our harmonic sums over the same r²SCAN+rVV10 modes of our DFT code, at constant volume.", "known_error": "They weren't checked against measurements. They leave out anharmonicity, expansion, the glass transition and the configurational entropy.", "heat_capacity_j_per_g_k": {"100 K": 0.173, "150 K": 0.262, "200 K": 0.335, "250 K": 0.39, "300 K": 0.431, "400 K": 0.485, "500 K": 0.516, "600 K": 0.535}, "vibrational_entropy_at_300_k_j_per_k_and_mole_of_atoms": 18.9, "zero_point_energy_mev_per_atom": 71.5}, "vibrations": {"method": "Our sums over the same harmonic r²SCAN+rVV10 modes and Allen–Feldman diffusivities of our DFT code, with the cells pooled. A participation ratio is 1 where all atoms share a mode's energy equally.", "known_error": "They weren't checked against measurements. In four cells of various glasses, VASP's wavenumbers agreed within about 5 cm⁻¹ (root mean square). So small a cell describes the lowest band poorly, and overstates a localised mode's participation ratio.", "columns": ["per cent of the modes", "their mean diffusivity in mm²/s", "per cent of the conductivity at 300 K", "their mean participation ratio at Γ", "per cent of the infrared intensity at Γ, by the Born charges of every cell"], "by_wavenumber_per_cm": {"0 to 50": [1.4, 0.91, 5.4, 0.1, 0.2], "50 to 100": [6.8, 0.509, 14.7, 0.23, 1.0], "100 to 150": [9.5, 0.419, 16.5, 0.28, 1.7], "150 to 200": [8.7, 0.372, 13.1, 0.35, 3.4], "200 to 250": [8.3, 0.319, 10.3, 0.38, 5.1], "250 to 300": [7.2, 0.263, 7.0, 0.39, 6.0], "300 to 350": [6.7, 0.249, 5.9, 0.35, 7.4], "350 to 400": [6.4, 0.229, 4.8, 0.35, 7.4], "400 to 450": [6.7, 0.239, 4.9, 0.32, 10.6], "450 to 500": [6.4, 0.245, 4.5, 0.3, 10.4], "500 to 550": [6.0, 0.251, 3.9, 0.28, 10.4], "550 to 600": [5.5, 0.244, 3.2, 0.26, 8.8], "600 to 650": [5.2, 0.208, 2.3, 0.23, 7.7], "650 to 700": [4.8, 0.18, 1.7, 0.19, 6.4], "700 to 750": [4.2, 0.148, 1.0, 0.15, 4.4], "750 to 800": [2.9, 0.119, 0.5, 0.11, 3.9], "800 to 850": [2.2, 0.113, 0.3, 0.08, 3.6], "850 to 900": [0.9, 0.058, 0.1, 0.03, 1.5], "900 to 950": [0.3, 0.014, 0.0, 0.03, 0.3]}}, "dielectric_response": {"method": "Perturbation theory in r²SCAN+rVV10 by our DFT code, on a shifted 2×2×2 mesh, with the ions' part from the harmonic modes at Γ. One soft mode can dominate that part in a cell, so these are medians over every cell.", "known_error": "These weren't themselves checked against measurements. In 356 oxide cells both constants were a median 2% above those of a method in VASP, whose static constant erred by about 25% against measured oxides. That one was 1.6 to 1.8 times too high for five of nine films with much La or Zr, and only 0.4 to 0.6 of the four highest measured constants, those of Nb₂O₅, SrTa₂O₆, LaLuO₃ and a bismuth borate.", "electronic_dielectric_constant": 3.94, "static_dielectric_constant": 13.4, "mean_born_charges_e": {"Al": 2.89, "In": 3.24, "O": -2.03, "Sn": 4.0, "Zn": 2.16}}, "run_times": ["r²SCAN+rVV10 relaxation, perturbation theory with a field and Allen–Feldman sums in our DFT code, 6 runs (97 to 103 atoms): 477 to 1,002 s each on 16 vCPUs (AMD EPYC)."]}